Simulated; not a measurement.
{"formula": "C22H12S2", "space_group": "P1", "property": "refractive index and optical absorption", "method": {"name": "r²SCAN+rVV10 by independent particles, moved to HSE06's gap, without excitons, local fields, phonons or spin–orbit coupling", "program": "dft", "known_error": "In our tests on three crystals of molecules or rare-gas atoms the refractive index was 6 to 9% too high, partly because their relaxed cells are denser than the measured ones."}, "notes": ["Local fields, which are strong in a molecule or a molecular ion, would lower the index most along its bonds, and can halve the birefringence.", "The onsets rest on HSE06's gap, which is too narrow in such crystals, and leave out excitons, which lower a real edge and so take back much of that error, or reverse it. In our two tests, that gap lay 0.3 and 0.4 eV above the measured edge of absorption.", "Coordinates of k are in the reciprocal axes of the conventional cell."], "caution": "The crystal's structure or ground state is in some doubt; see the notes after the results.", "values": {"refractive_index_at_long_wavelengths": 2.14, "electronic_permittivity": 4.75, "refractive_index_at_589_nm": 2.38, "refractive_index_at_589_nm_by_polarisation": {"along b": 1.92, "at 15° from a": 2.14, "at 18° from c": 3.05}, "birefringence_at_long_wavelengths": 0.956, "birefringence_at_589_nm": 1.126, "abbe_number": null, "onset_of_direct_absorption_at_1_per_μm_eV": 1.95, "onset_above_band_gap_eV": 0.06, "onset_of_direct_absorption_at_10_per_μm_eV": 2.25, "direct_absorption_at_589_nm_per_μm": 6.4, "efficiency_of_an_ideal_solar_cell_0.5_μm_thick_by_direct_absorption_percent": 22.5}, "structure": {"cell": {"a": 6.137, "b": 7.416, "c": 16.067, "alpha": 91, "beta": 92.36, "gamma": 90.12}, "sites": [["C", "1a", 0, 0, 0], ["C", "1a", -0.0013, 0.3882, 0.3523], ["C", "1a", 0.061, 0.4922, 0.9915], ["C", "1a", 0.0816, 0.4528, 0.9067], ["C", "1a", 0.1235, 0.9746, 0.2273], ["C", "1a", 0.1361, 0.3658, 0.493], ["C", "1a", 0.1434, 0.3914, 0.6469], ["C", "1a", 0.1476, 0.3909, 0.7357], ["C", "1a", 0.1476, 0.0103, 0.145], ["C", "1a", 0.1648, 0.3373, 0.4082], ["C", "1a", 0.2103, 0.4965, 0.1363], ["C", "1a", 0.2268, 0.4528, 0.0502], ["C", "1a", 0.2798, 0.3693, 0.8792], ["C", "1a", 0.3074, 0.3389, 0.793], ["C", "1a", 0.3104, 0.8253, 0.5276], ["C", "1a", 0.3432, 0.8394, 0.4433], ["C", "1a", 0.3763, 0.4562, 0.1923], ["C", "1a", 0.4229, 0.3668, 0.0231], ["C", "1a", 0.4437, 0.3267, 0.9387], ["C", "1a", 0.4652, 0.8295, 0.9093], ["C", "1a", 0.4726, 0.8874, 0.5851], ["C", "1a", 0.4774, 0.8958, 0.6736], ["C", "1a", 0.4896, 0.8668, 0.8272], ["C", "1a", 0.5351, 0.9165, 0.4151], ["C", "1a", 0.5675, 0.3685, 0.1659], ["C", "1a", 0.5904, 0.3256, 0.0836], ["C", "1a", 0.6194, 0.8334, 0.0526], ["C", "1a", 0.6367, 0.872, 0.9683], ["C", "1a", 0.6699, 0.9576, 0.5556], ["C", "1a", 0.6701, 0.9617, 0.7096], ["C", "1a", 0.6863, 0.9481, 0.7984], ["C", "1a", 0.7002, 0.9757, 0.4707], ["C", "1a", 0.7682, 0.841, 0.1973], ["C", "1a", 0.778, 0.4973, 0.4643], ["C", "1a", 0.7859, 0.8769, 0.1112], ["C", "1a", 0.808, 0.4692, 0.3803], ["C", "1a", 0.8333, 0.9566, 0.9408], ["C", "1a", 0.8527, 0.9936, 0.8552], ["C", "1a", 0.9148, 0.4978, 0.8472], ["C", "1a", 0.9322, 0.8882, 0.2537], ["C", "1a", 0.9417, 0.4442, 0.5221], ["C", "1a", 0.9473, 0.4667, 0.7645], ["C", "1a", 0.9522, 0.4559, 0.6105], ["C", "1a", 0.9812, 0.9628, 0.0842], ["H", "1a", 0.018, 0.3651, 0.2863], ["H", "1a", 0.064, 0.5637, 0.1564], ["H", "1a", 0.1469, 0.0653, 0.9799], ["H", "1a", 0.1609, 0.7678, 0.5495], ["H", "1a", 0.2503, 0.0137, 0.2731], ["H", "1a", 0.2194, 0.7893, 0.3986], ["H", "1a", 0.2936, 0.0764, 0.1249], ["H", "1a", 0.3131, 0.2757, 0.3868], ["H", "1a", 0.3182, 0.7661, 0.9303], ["H", "1a", 0.361, 0.4911, 0.2577], ["H", "1a", 0.4586, 0.2804, 0.7726], ["H", "1a", 0.4722, 0.769, 0.073], ["H", "1a", 0.5567, 0.9291, 0.3489], ["H", "1a", 0.5921, 0.263, 0.9184], ["H", "1a", 0.621, 0.7752, 0.2168], ["H", "1a", 0.6307, 0.5603, 0.4857], ["H", "1a", 0.6956, 0.3338, 0.2113], ["H", "1a", 0.6829, 0.5117, 0.3353], ["H", "1a", 0.7364, 0.2592, 0.0631], ["H", "1a", 0.766, 0.5598, 0.8679], ["H", "1a", 0.8486, 0.0352, 0.4488], ["H", "1a", 0.9166, 0.8596, 0.3192], ["H", "1a", 0.9133, 0.5572, 0.0117], ["H", "1a", 1.0007, 0.0568, 0.8348], ["S", "1a", 0.2979, 0.82, 0.7459], ["S", "1a", 0.3224, 0.3152, 0.5738], ["S", "1a", 0.7643, 0.5217, 0.6827], ["S", "1a", 0.8539, 0.0209, 0.6361]], "relaxed_in": "r²SCAN+rVV10", "starting_structure": "a measured one from the Crystallography Open Database"}, "ground_state": {"method": "r²SCAN+rVV10", "program": "dft", "energy_above_hull_meV_per_atom": 159, "magnetic_order": "none"}, "notes_on_the_results": {"notes": ["Every transition is moved up by 0.50 eV, which makes the least direct gap 1.95 eV, as in HSE06. The band gap in HSE06 is 1.88 eV, and without phonons nothing is absorbed between the two.", "The transition across r²SCAN+rVV10's least direct gap, at a point near k = (0.2, 0, −0.34), is weak: its Kane energy 2|p|²/m is 0.24 eV, as a mean over polarisations. The first transition at that point whose mean Kane energy is 1 eV or more lies 1.45 eV higher.", "Some polarisation reaches 1 per μm at 1.95 eV, and each has done so by 2.81 eV. But they don't all reach it at once until 3.09 eV.", "Up to 9 eV, the mean ε₂, smoothed by 0.1 eV, has 5 peaks, of which the lowest in energy and the most prominent are 1.5 at 2.2 eV, 12 at 3.5 eV, 2.6 at 5.1 eV and 2.5 at 6.1 eV.", "Light of 589 nm lies above the direct gap, so the index there is the real part of a complex one, which we haven't tested and which can change fast with the wavelength. The mean index doesn't rise from 656 nm to 486, where it is 2.48 and 2.22, so it has no Abbe number.", "The mean indices, the absorption, its onsets and the efficiency are from n and k averaged over the three principal polarisations, whose permittivities are the eigenvalues of the complex tensor. The electronic permittivity is the mean of those eigenvalues in the static limit, and so needn't be the mean index squared. At 589 nm the three polarisations have indices of 1.92, 2.23 and 2.98, and coefficients 4πk/λ of 1.9, 14 and 2.8 per μm. The principal polarisations aren't all linear here, so their indices differ from those of linear ones, which give the birefringence. The onsets that are given for single polarisations are for linear ones, which needn't be these. Where the polarisations differ much, a real film or powder can be far from their mean, depending on its grains' size and orientation.", "Sunlight (AM1.5G) offers 17.3 mA/cm² above the band gap of 1.88 eV, of which a film 500 nm thick on a mirror, with no reflection at its front, absorbs 15.4 by direct transitions. With only the radiative loss of a perfect absorber with that gap, a film's efficiency would be 22.5%.", "The remaining notes are on the crystal's structure and ground state.", "In our tests on crystals of molecules, so narrow a gap in r²SCAN+rVV10 was typically 25 to 40% narrower than HSE06's, which may itself be too narrow."]}, "run_times": {"this_property": ["HSE06 single point with band energies (72 atoms, 12 k-points, bands at 8 k-points): 2.3 min on 32 vCPUs (Intel Xeon).", "r²SCAN+rVV10 single point with independent-particle optics (72 atoms, 24 k-points, 12-point k-mesh for the optics, 288 bands, k·p interpolation between the k-points): 1.7 min on 16 vCPUs (Intel Xeon).", "r²SCAN+rVV10 single point with independent-particle optics (72 atoms, 24 k-points, 1 k-point for the optics, 86 empty bands): 74 s on 16 vCPUs (Intel Xeon).", "Together these used 2.0 vCPU-hours."]}}